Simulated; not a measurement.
{"formula": "Ga4Se3", "space_group": "Pnnm", "property": "electric field gradients and quadrupole couplings", "method": {"name": "r²SCAN", "program": "dft", "known_error": "In our tests on 74 crystals, 83 quadrupole couplings of various elements lay typically 10% from the measured ones, and within 25% four times in five, though small ones can be far off."}, "notes": ["The gradients are for atoms at rest. Vzz is the tensor's principal value of largest size. A coupling is the size of eQVzz/h, for the isotope's tabulated quadrupole moment Q (Stone, IAEA, INDC(NDS)-0833, 2021). A site's number counts its element's sites in the structure's order."], "caution": "Some of these results are doubtful; see the notes after them.", "values": {"sites": {"Ga1": {"Vzz_1e21_V_per_m2": -16.9, "asymmetry": 0.2, "Vzz_axis": "at 13° to its shortest bond (to Ga)", "isotope": "69Ga", "quadrupole_coupling_size_MHz": 69.9, "highest_NQR_line_MHz": 35.2}, "Ga2": {"Vzz_1e21_V_per_m2": -8.74, "asymmetry": 0.23, "Vzz_axis": "along a (towards a neighbouring Se)", "isotope": "69Ga", "quadrupole_coupling_size_MHz": 36.1, "highest_NQR_line_MHz": 18.2}, "Ga3": {"Vzz_1e21_V_per_m2": -8.44, "asymmetry": 0.46, "Vzz_axis": "towards a neighbouring Ga", "isotope": "69Ga", "quadrupole_coupling_size_MHz": 34.9, "highest_NQR_line_MHz": 18.1}, "Ga4": {"Vzz_1e21_V_per_m2": -8.77, "asymmetry": 0.01, "Vzz_axis": "towards a neighbouring Ga", "isotope": "69Ga", "quadrupole_coupling_size_MHz": 36.3, "highest_NQR_line_MHz": 18.1}, "Se1": {"Vzz_1e21_V_per_m2": -13.9, "asymmetry": 0.84}, "Se2": {"Vzz_1e21_V_per_m2": -9.99, "asymmetry": 0.21}, "Se3": {"Vzz_1e21_V_per_m2": 8.44, "asymmetry": 0.8}}}, "structure": {"cell": {"a": 11.469, "b": 14.888, "c": 3.829}, "sites": [["Ga", "4g", 0.0429, 0.1982, 0], ["Ga", "4g", 0.1144, 0.4342, 0], ["Ga", "4g", 0.149, 0.056, 0], ["Ga", "4g", 0.1441, 0.7175, 0], ["Se", "4g", 0.3491, 0.4528, 0], ["Se", "4g", 0.3573, 0.1103, 0], ["Se", "4g", 0.3455, 0.7787, 0]], "relaxed_in": "r²SCAN", "starting_structure": "a guess, made by putting other elements into another crystal's structure, and relaxing or resizing it with learned potentials"}, "ground_state": {"method": "r²SCAN", "program": "dft", "energy_above_hull_meV_per_atom": 110, "magnetic_order": "none"}, "notes_on_the_results": {"notes": ["By Löwdin's projections, Ga1's p orbital along the axis of Vzz holds 0.86 electrons, and the two across it 0.48 each on average; Ga2's p orbital along the axis of Vzz holds 0.50 electrons, and the two across it 0.33 each on average; Ga4's p orbital along the axis of Vzz holds 0.72 electrons, and the two across it 0.51 each on average. These counts move charge from anions to cations, so they compare only between sites with like neighbours, and to about 0.03 electron. In our tests such counts followed large changes of a gradient, but not always those of about 10%.", "Where the asymmetry is near 1, Vzz's sign and axis say little.", "The remaining notes are on the crystal's structure and ground state.", "At its size, the gap in r²SCAN is typically 20 to 40% too narrow, by our tests, and can be under half the real one."]}, "run_times": {"this_property": ["r²SCAN single point with electric field gradients (28 atoms, 72 k-points): 23 s on 16 vCPUs (AMD EPYC).", "r²SCAN single point (28 atoms, 72 k-points): 39 s on 16 vCPUs (AMD EPYC).", "Together these used 17 vCPU-minutes."]}}